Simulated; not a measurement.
{"formula": "HgMn3Cl8", "space_group": "R-3m", "property": "effective masses", "method": {"name": "r²SCAN+U+rVV10 without spin–orbit coupling or phonons, as the bare bands' conductivity masses, averaged over each edge's carriers at 300 K", "program": "The DFT code and BoltzTraP2 26.3.1"}, "notes": ["A carrier's mass is the harmonic mean over directions.", "The distance to the next band is the least at one k-point, among the states within 0.1 eV of the edge.", "Spin–orbit coupling splits a degenerate valence top, and can make the holes' density-of-states mass lighter.", "The moments are held in their order, which a real crystal may have lost at 300 K. Another order, even of nearly the same energy, can halve or double a heavy mass.", "Values are capped at 50 mₑ. A heavier mass is only rough, and the interpolation's noise can make it far too light.", "These masses can depend strongly on the U, and with the same U two codes differed by a quarter in one of our tests. Real carriers in such a crystal may hop as small polarons, which are left out.", "The remaining notes are on the crystal's structure and ground state.", "In our tests on five chlorides and bromides, the gap in r²SCAN with a U was up to 1.5 eV too narrow.", "r²SCAN+U+rVV10 can choose the wrong magnetic order, or give one to a crystal that really has none."], "caution": "Some of these results are doubtful; see the notes after them.", "structure": {"cell": {"a": 7.497, "c": 17.432}, "sites": [["Hg", "3a", 0, 0, 0], ["Mn", "9e", 0.5, 0, 0], ["Cl", "6c", 0, 0, 0.2538], ["Cl", "18h", 0.1595, 0.8405, 0.5855]], "relaxed_in": "r²SCAN+U+rVV10 (U = 1.7 eV on Mn)", "starting_structure": "a calculated one from the Alexandria database"}, "values": {"electron_mass_mₑ": 0.53, "electron_masses_by_direction_mₑ": {"in the ab plane": 0.45, "along c": 0.83}, "electron_density_of_states_mass_mₑ": 0.53, "effective_density_of_conduction_states_at_300_K_per_cm3": 9.7e+18, "distance_to_the_next_conduction_band_of_its_spin_eV": 0.43, "hole_mass_mₑ": 3.6, "hole_masses_by_direction_mₑ": {"in the ab plane": 2.4, "along c": "over 50"}, "hole_density_of_states_mass_mₑ": 6.4, "effective_density_of_valence_states_at_300_K_per_cm3": 4.1e+20, "distance_to_the_next_valence_band_of_its_spin_eV": 0.0}, "ground_state": {"method": "r²SCAN+U+rVV10", "program": "dft", "energy_above_hull_meV_per_atom": 15, "magnetic_order": "antiferromagnetic", "kind_of_order_is_decided_in_this_method": false}, "notes_on_the_results": {"notes": ["Holes: 2.40 mₑ in the ab plane and 160 along c, with a harmonic mean of 3.57. Their density-of-states mass, with all bands and valleys, is 6.41 mₑ. Two bands of one spin meet at the edge, to within 5 meV.", "The magnetic cell is twice as large as the crystal's primitive cell. That folds the bands, so the next band can be the same one, brought from another wavevector.", "The remaining notes are on the crystal's structure and ground state.", "The crystal's relaxation began in space group C2/m with 12 atoms in the primitive cell, and ended within 0.03 Å of the higher symmetry of space group R-3m.", "The magnetic order is undecided, since the lowest states are too close to rank with confidence.", "The gap depends on the order: in r²SCAN+U+rVV10 and on the same k-points, another state, with a net moment of 15.0 μB per formula unit, has a gap that is 0.09 eV narrower."], "on_the_method": {"known_error": "We have no test on magnets or on bands as narrow as its holes', whose masses depend strongly on the functional and the U, and whose real carriers often hop as small polarons."}}, "run_times": {"this_property": ["r²SCAN+U+rVV10 single point with band energies, 5 runs (24 atoms, 98 k-points, spin-polarised): from 18 s (bands at 16 k-points) to 2.5 min (bands at 320 k-points) on 16 vCPUs, summing to 6.0 min.", "BoltzTraP2, band interpolation and Boltzmann transport (24 atoms, 20 bands, 195 irreducible k-points): 4 s on 4 vCPUs (AMD EPYC).", "Together these used 96 vCPU-minutes."]}}